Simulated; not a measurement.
{"material": "amorphous B₄₄Al₃₃Ge₂₃ oxide", "family": "silicate glasses and oxynitrides", "design": {"base": "B", "second": "Al", "second_percent": 33, "third": "Ge", "third_percent": 23, "fourth": null, "fourth_percent": 0, "nitrogen": 0}, "nominal_atomic_percent": {"Al": 12.62, "B": 16.83, "Ge": 8.8, "O": 61.76}, "method": "One cell of this glass, which learned potentials quenched from the melt and DFT then relaxed. One cell's values scatter about the glass's. Springs kept the hot anions from pairing. So fast a quench leaves more disorder than a real glass has, and the composition may really crystallise or unmix. VASP then calculated the cells in r²SCAN+rVV10 at one k-point, without spin. A cell counts as relaxed if no force is over 0.15 eV/Å. A learned potential proposes how the ions follow a strain or a field, and directions in which it slides are pinned. That can leave one cell's modulus a fifth too high. The moduli are Voigt's averages, an upper bound. Neighbours are counted within 1.32 times the cation's usual distance to its three nearest anions, and their means are over the cations. The mean bond length averages each kind of bond's median. The formation energy is from the elements' crystals and molecules, whose runs had their own cutoff and k-meshes, with no correction. The electrons' responses are plain r²SCAN's. The spectrum is of independent electrons on a finer mesh, with the empty bands raised by HSE06's shift. Tauc's line is fitted where α is 30,000 to 200,000 per cm, and no gap is given where it ends well below the cells' lowest transitions. The index is at 633 nm, from ε∞ in a finite field, with that spectrum's dispersion.", "check_against_measurements": {"summary": "Against measurements on dense films and bulk glasses of oxides and oxynitrides, this method's mean error, and its root-mean-square error in a change, were: density 1% low and 5% (45 cases); Young's modulus 18% low and 21% (29 cases); index 1% high and 3% (34 cases); dielectric constant κ 3% low and 37% (76 cases); Tauc gap 13% low and 23% (31 cases, and 1 with no value). Over amorphous materials of all sorts, they were 1% high and 2% for 50 bond lengths, and 1% high and 13% for 53 coordination numbers. No formation energy or thermal conductivity was compared.", "properties": {"density": {"bar": "met", "least_change_taken_as_resolved": "12%"}, "Young's modulus": {"bar": "missed, with an error in a change of 21% (23% among films), against a bar of 11% and 64% for predicting no change", "least_change_taken_as_resolved": "26%"}, "refractive index": {"bar": "missed, with an error in a change of 4.1% among films, against a bar of 3.5% and 19% for predicting no change", "least_change_taken_as_resolved": "7%"}, "dielectric constant κ": {"bar": "missed, with an error in a change of 37% (45% among films), against a bar of 15% and 90% for predicting no change", "least_change_taken_as_resolved": "57%"}, "Tauc gap": {"bar": "missed, with an error in a change of 23%, against a bar of 9% and 39% for predicting no change", "least_change_taken_as_resolved": "26%"}, "mean bond length": {"bar": "missed, with an error in a change of 2.7% among films, against a bar of 2% and 22% for predicting no change", "least_change_taken_as_resolved": "4%"}, "mean coordination number": {"bar": "missed, with an error in a change of 13% (15% among films), against a bar of 10% and 69% for predicting no change", "least_change_taken_as_resolved": "17%"}}}, "atoms_in_the_cell": {"Al": 13, "B": 17, "Ge": 9, "O": 63}, "density_g_per_cm3": 2.691, "youngs_modulus_gpa": 55.977, "mean_coordination": 3.692, "mean_bond_length_angstrom": 1.627, "formation_energy_ev_per_atom": -2.488, "static_dielectric_constant": 5.212, "refractive_index": 1.551, "tauc_gap_ev": 5.128, "bulk_modulus_gpa": 36.519, "shear_modulus_gpa": 22.489, "electronic_dielectric_constant": 2.371, "hse06_gap_between_levels_at_gamma_ev": 5.118, "failures": [], "structure_from_the_learned_potential": {"cubic_cell_side_angstrom": 11.063, "positions_angstrom": {"Al": [[7.004, 6.277, 3.35], [0.293, 1.057, 8.226], [0.618, 4.284, 8.643], [6.428, 0.524, 6.973], [6.077, 8.809, 8.307], [7.086, 1.951, 4.894], [3.988, 4.797, 2.407], [2.811, 9.3, 9.133], [5.734, 3.933, 0.094], [7.054, 4.764, 6.346], [4.518, 1.048, 9.665], [2.454, 5.218, 0.109], [9.44, 3.025, 9.523]], "B": [[7.806, 8.014, 1.696], [7.089, 0.67, 2.241], [10.65, 5.45, 10.964], [4.979, 2.956, 6.315], [1.545, 8.636, 0.379], [8.544, 1.984, 0.793], [0.127, 9.22, 9.576], [1.942, 2.732, 1.361], [6.746, 2.088, 9.276], [1.064, 0.991, 11.025], [9.35, 1.158, 6.409], [2.322, 0.546, 1.97], [8.533, 3.844, 2.409], [3.557, 4.408, 5.193], [2.804, 0.281, 7.385], [3.378, 3.699, 9.596], [2.116, 7.64, 5.044]], "Ge": [[4.647, 10.339, 1.529], [8.448, 6.789, 7.878], [8.037, 5.988, 11.034], [9.542, 3.557, 4.804], [4.122, 9.184, 6.432], [3.159, 7.747, 2.176], [10.962, 6.256, 6.187], [8.519, 8.965, 10.272], [4.857, 6.671, 4.874]], "O": [[1.566, 0.098, 0.908], [6.978, 9.431, 9.656], [5.183, 6.21, 3.194], [9.839, 9.485, 9.275], [7.932, 0.821, 1.167], [3.214, 4.427, 3.916], [7.044, 4.812, 10.353], [3.336, 6.192, 1.363], [8.641, 7.131, 9.695], [0.594, 0.543, 9.869], [9.601, 3.255, 3.095], [10.073, 5.142, 5.155], [3.004, 7.454, 3.95], [6.885, 7.443, 7.646], [9.477, 2.001, 10.905], [7.957, 4.967, 2.838], [8.085, 3.203, 1.296], [2.562, 8.296, 6.131], [5.606, 1.723, 5.877], [7.782, 3.527, 5.24], [7.965, 0.919, 6.105], [4.485, 11.051, 11.031], [1.22, 2.346, 0.251], [2.49, 3.962, 1.38], [9.92, 0.489, 7.384], [0.789, 5.344, 7.326], [7.075, 7.049, 0.954], [8.304, 5.113, 7.511], [2.712, 8.623, 10.72], [10.035, 2.105, 5.646], [4.172, 4.516, 10.382], [2.142, 4.355, 9.506], [3.734, 3.2, 5.859], [5.905, 9.978, 6.995], [3.355, 10.992, 8.675], [7.735, 7.855, 3.017], [0.317, 8.818, 10.879], [3.279, 10.828, 2.537], [4.623, 8.609, 1.799], [7.903, 2.558, 8.821], [3.915, 5.587, 5.866], [3.591, 2.461, 9.201], [5.31, 3.955, 1.731], [5.753, 3.819, 6.985], [5.149, 8.32, 5.306], [7.24, 1.457, 3.325], [10.315, 4.67, 9.822], [6.619, 6.024, 5.161], [10.838, 2.756, 8.436], [5.985, 2.347, 10.389], [1.604, 8.381, 1.731], [6.039, 1.084, 8.569], [1.72, 1.015, 7.267], [3.447, 10.8, 6.292], [6.161, 10.742, 2.255], [4.236, 8.574, 8.204], [9.842, 7.369, 6.996], [0.826, 5.865, 0.113], [9.599, 5.758, 0.732], [8.564, 8.914, 0.962], [0.887, 7.06, 4.996], [1.109, 9.259, 8.643], [2.231, 1.851, 2.363]]}}, "structure_relaxed_by_dft": {"cubic_cell_side_angstrom": 11.066, "positions_angstrom": {"Al": [[6.998, 6.264, 3.395], [0.286, 1.083, 8.227], [0.626, 4.31, 8.616], [6.434, 0.489, 6.972], [6.043, 8.787, 8.349], [7.101, 1.926, 4.9], [3.996, 4.791, 2.386], [2.799, 9.307, 9.16], [5.747, 3.949, 0.062], [7.045, 4.745, 6.373], [4.538, 1.046, 9.667], [2.478, 5.236, 0.079], [9.425, 3.083, 9.466]], "B": [[7.797, 8.002, 1.736], [7.119, 0.676, 2.227], [10.677, 5.477, 10.94], [4.97, 2.933, 6.324], [1.521, 8.652, 0.41], [8.545, 2.028, 0.768], [0.106, 9.251, 9.605], [1.969, 2.739, 1.342], [6.76, 2.093, 9.251], [1.048, 0.996, 11.026], [9.353, 1.137, 6.414], [2.356, 0.535, 1.946], [8.534, 3.857, 2.423], [3.545, 4.382, 5.182], [2.803, 0.287, 7.406], [3.394, 3.702, 9.568], [2.105, 7.649, 5.039]], "Ge": [[4.683, 10.333, 1.528], [8.435, 6.785, 7.899], [8.06, 5.984, 11.056], [9.54, 3.553, 4.815], [4.116, 9.167, 6.455], [3.173, 7.752, 2.169], [10.951, 6.283, 6.177], [8.506, 8.964, 10.305], [4.824, 6.653, 4.872]], "O": [[1.573, 0.098, 0.895], [6.953, 9.414, 9.693], [5.184, 6.185, 3.194], [9.816, 9.511, 9.304], [7.947, 0.849, 1.139], [3.237, 4.396, 3.893], [7.061, 4.828, 10.336], [3.349, 6.198, 1.352], [8.658, 7.132, 9.719], [0.558, 0.56, 9.871], [9.602, 3.251, 3.103], [10.069, 5.141, 5.165], [3.013, 7.454, 3.949], [6.852, 7.413, 7.699], [9.462, 2.085, 10.867], [7.971, 4.978, 2.872], [8.086, 3.235, 1.3], [2.554, 8.294, 6.134], [5.62, 1.704, 5.889], [7.774, 3.513, 5.259], [7.967, 0.885, 6.107], [4.505, 0.005, 11.045], [1.216, 2.352, 0.251], [2.504, 3.978, 1.351], [9.937, 0.474, 7.389], [0.806, 5.4, 7.323], [7.087, 7.022, 0.981], [8.304, 5.099, 7.532], [2.693, 8.631, 10.75], [10.024, 2.097, 5.654], [4.186, 4.535, 10.352], [2.151, 4.35, 9.478], [3.724, 3.169, 5.856], [5.894, 9.949, 7.025], [3.357, 10.992, 8.701], [7.722, 7.843, 3.059], [0.289, 8.843, 10.914], [3.295, 10.797, 2.521], [4.653, 8.599, 1.791], [7.903, 2.572, 8.766], [3.871, 5.568, 5.864], [3.623, 2.46, 9.185], [5.308, 3.946, 1.694], [5.733, 3.805, 6.997], [5.145, 8.296, 5.329], [7.253, 1.459, 3.32], [10.327, 4.71, 9.786], [6.594, 5.996, 5.188], [10.836, 2.79, 8.401], [6.008, 2.364, 10.369], [1.599, 8.378, 1.76], [6.049, 1.068, 8.565], [1.732, 1.045, 7.294], [3.443, 10.791, 6.316], [6.205, 10.727, 2.245], [4.21, 8.56, 8.239], [9.812, 7.382, 6.989], [0.856, 5.898, 0.061], [9.633, 5.751, 0.73], [8.543, 8.916, 0.995], [0.866, 7.083, 4.973], [1.098, 9.272, 8.675], [2.309, 1.853, 2.325]]}}, "run_times": ["melt and quench on the learned potential PET-MAD-S 1.6 (with VASP's single points, to correct its pressure), 6 runs (102 atoms): 5,631 to 7,420 s each on 4 vCPUs (AMD EPYC).", "r²SCAN+rVV10 relaxation in VASP, 6 runs (102 atoms): 604 to 1,532 s each on 16 vCPUs (AMD EPYC, Intel Xeon).", "r²SCAN response to a field in VASP, 4 runs (102 atoms): 1,190 to 1,935 s each on 16 vCPUs (AMD EPYC, Intel Xeon).", "r²SCAN+rVV10 force constants in VASP, 4 runs (102 atoms): 997 to 1,721 s each on 16 vCPUs (AMD EPYC, Intel Xeon).", "r²SCAN+rVV10 elastic constants in VASP, 6 runs (102 atoms): 1,791 to 2,562 s each on 16 vCPUs (AMD EPYC).", "HSE06 levels in VASP, 4 runs (102 atoms): 135 to 311 s each on 16 vCPUs (AMD EPYC).", "r²SCAN optical spectrum in VASP, 4 runs (102 atoms): 526 to 1,022 s each on 16 vCPUs (AMD EPYC)."]}